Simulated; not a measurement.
{"formula": "Ti5Sn3", "space_group": "P6_3/mcm", "property": "vacancy", "of": {"defect": "Sn vacancy", "charge": 0}, "method": {"name": "r²SCAN supercell, relaxed in a fixed cell", "program": "dft", "known_error": "In 25 pure metals the vacancy's energy was 0.3 eV from the measured one on average and up to 1.1 eV off; no alloy or metallic compound was checked, and of magnetic compounds only two oxides, whose O vacancies were 0.3 and 0.9 eV too high."}, "notes": ["The values leave out spin–orbit coupling."], "values": {"formation_energy_with_its_atom_put_in_its_element_eV": null, "element_as": null, "change_of_net_moment_muB": null}, "structure": {"cell": {"a": 8.04, "c": 5.426}, "sites": [["Ti", "4d", "1/3", "2/3", 0], ["Ti", "6g", 0.2441, 0, 0.25], ["Sn", "6g", 0.6088, 0, 0.25]], "relaxed_in": "r²SCAN", "starting_structure": "a measured one from the Crystallography Open Database"}, "ground_state": {"method": "r²SCAN", "program": "dft", "energy_above_hull_meV_per_atom": 0, "magnetic_order": "none"}, "notes_on_the_results": {"notes": ["Its energy isn't settled. It changes the moments of atoms over 5.1 Å away by up to 0.4 μB, so either its own holes or electrons have settled far from it, or the whole supercell has turned magnetic. In a supercell of 48 atoms that repeats every 9.7 Å, the calculation gave 3.23 eV for the vacancy, against grey Sn (space group Fd-3m). The cell's net moment changed by 1.32 μB. A lone vacancy's energy in this crystal may be very different, so nothing here counts as a value. A learned potential (PET-OMat) gave DFT its first guess."]}, "run_times": {"this_property": ["The learned potential PET-OMat, relaxations of a supercell with a vacancy (47 atoms, 1 defect position): 17 s on 16 vCPUs (AMD EPYC).", "r²SCAN relaxation in a fixed cell, 5 runs (3×3×3 k-mesh): from 3.8 min (47 atoms, 5 steps) to 21 min (47 atoms, 6 steps) on 16 vCPUs, summing to 66 min.", "r²SCAN single point, with its SCF unconverged, 4 runs (47 atoms, 3×3×3 k-mesh, spin-polarised): 24 to 25 min each on 16 vCPUs, summing to 98 min.", "r²SCAN single point, 5 runs (47 atoms, 3×3×3 k-mesh, spin-polarised): 20 to 44 min each on 32 vCPUs, summing to 2.4 h.", "r²SCAN single point (16 atoms, 81 k-points): 33 s on 4 vCPUs (Intel Xeon).", "r²SCAN single point, 2 runs: 9 s (16 atoms, 588 k-points) and 1.8 h (47 atoms, 196 k-points, spin-polarised) on 16 vCPUs (AMD EPYC).", "Together these used 149 vCPU-hours.", "Its runs, timed or not, include those on the perfect crystal, but not any shared ones behind its element's energy."]}}